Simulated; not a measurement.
{"formula": "CaRh2GaSn", "space_group": "P4/nmm", "property": "Mössbauer parameters", "of": {"nucleus": "119Sn"}, "method": {"name": "r²SCAN", "program": "dft", "known_error": "In our tests its isomer shifts missed 27 measured ones by 0.12 mm/s on average, and its splittings were typically a quarter off, and too large for tin(II)."}, "notes": ["The parameters are for atoms at rest. Velocities are for the γ ray of 23.87 keV. The splitting has the sign of eQVzz, for the excited level's tabulated quadrupole moment Q of −132 mb (Stone, IAEA, INDC(NDS)-0833, 2021).", "The isomer shift is against CaSnO₃ or SnO₂, from the density at the nucleus by a straight line that is fitted to the measured shifts of 27 sites. How well it ranks similar crystals hasn't been tested.", "Spin–orbit coupling is left out, which can move the gradients at and beside Sn. In our tests it moved some heavy elements' by next to nothing, and Bi's in Bi₂Se₃ by over half."], "structure": {"origin_choice": 2, "cell": {"a": 4.41, "c": 10.143}, "sites": [["Ca", "2c", 0.25, 0.25, 0.2522], ["Rh", "2a", 0.75, 0.25, 0], ["Rh", "2c", 0.25, 0.25, 0.6066], ["Ga", "2b", 0.75, 0.25, 0.5], ["Sn", "2c", 0.25, 0.25, 0.8618]], "relaxed_in": "r²SCAN", "starting_structure": "a calculated one from the Open Quantum Materials Database"}, "values": {"sites": {"Sn": {"isomer_shift_mm_per_s": 1.65, "quadrupole_splitting_mm_per_s": 0.53, "Vzz_1e21_V_per_m2": -6.44, "asymmetry": 0, "Vzz_axis": "along c (towards a neighbouring Rh)"}}}, "ground_state": {"method": "r²SCAN", "program": "dft", "energy_above_hull_meV_per_atom": 29, "magnetic_order": "none"}, "notes_on_the_results": {"notes": ["By Löwdin's projections, Sn's valence shell holds 1.35 s and 2.83 p electrons, of which the p orbital along the axis of Vzz holds 0.96 electrons, and the two across it 0.94 each on average. These counts move charge from anions to cations, so they compare only between sites with like neighbours, and to about 0.03 electron. In our tests an imbalance of under 0.2 electron followed the gradient poorly. In a few test crystals an s electron was worth about +3.6 mm/s of shift, and a p electron −0.4."]}, "run_times": {"this_property": ["r²SCAN single point with electric field gradients, 2 runs (10 atoms): 11 s (968 k-points) and 14 s (2,028 k-points) on 16 vCPUs (AMD EPYC).", "r²SCAN single point (10 atoms, 432 k-points): 30 s on 4 vCPUs (AMD EPYC).", "Together these used 8.7 vCPU-minutes."]}}